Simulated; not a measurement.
{"formula": "La3Rh4Pb13", "space_group": "Pm-3n", "property": "Bader charges", "method": {"name": "r²SCAN, with Bader's analysis of the density", "program": "our DFT code", "known_error": "In our tests on over 100 crystals, our DFT code's and VASP's mean charges of an element differed by 0.01 e in the median, and by about 0.3 e at most, in perchlorates, where our DFT code's match a calculation with all the electrons."}, "notes": ["Sites are numbered by element in the order of the structure's list, and are given only where an element's atoms differ by 0.05 e or more.", "A Bader charge is not an oxidation state: in a salt it's usually smaller, and in an alloy it also counts how the atoms share the space.", "Our own script averages the atoms' charges, and gives any maximum of the density on a bond between two like atoms of a non-metal or metalloid to those atoms.", "Electrons between the atoms, as in an electride, count as an atom's unless the density has a maximum there.", "The values leave out spin–orbit coupling."], "structure": {"cell": {"a": 10.115}, "sites": [["La", "6c", 0.25, 0, 0.5], ["Rh", "8e", 0.25, 0.25, 0.25], ["Pb", "2a", 0, 0, 0], ["Pb", "24k", 0, 0.1552, 0.3064]], "relaxed_in": "r²SCAN", "starting_structure": "a calculated one from the Materials Project"}, "values": {"mean_charges_e": {"La": 1.48, "Rh": -0.74, "Pb": -0.12}, "charges_of_unlike_sites_e": {"Pb1": -0.06, "Pb2": -0.12}, "mean_basin_volumes_Å3": {"La": 24.0, "Rh": 21.0, "Pb": 27.8}}, "ground_state": {"method": "r²SCAN", "program": "our DFT code", "energy_above_hull_meV_per_atom": 0, "magnetic_order": "none"}, "run_times": {"this_property": ["Our DFT code, r²SCAN single point with Bader charges (40 atoms, 5×5×5 k-mesh): 65 s on 16 vCPUs (Intel Xeon)."]}}